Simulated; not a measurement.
{"series": "Al(CH3CH(CH2)CH3)3Cl* + Cu* → Al(CH3CH(CH2)CH3)2Cl* + Cu(CH3CH(CH2)CH3)* (CH3CH(CH2)CH3 is isobutyl, C4H9), on the clean faces of conductors", "what_changes": "the face", "about": "These values are gathered from the members' own records, and the series may have further members that aren't given here. A pair of members is compared in the methods that have both. The methods disagree on it if two put it in opposite orders, each by more than any stated margin, and it's otherwise too close to tell if one is within that margin. Signs are counted likewise. A percentage is null where the mean size is within the margin. Agreement between methods doesn't show that they're right.", "quantities": [{"quantity": "the reaction's energy, in eV", "methods_and_checks": ["Plane-wave PAW DFT. rev-vdW-DF2 made the structures and vibrations, from starts that learned potentials proposed, and r²SCAN+rVV10, optB88-vdW and RPBE are single points on those structures. optB88-vdW is close kin to rev-vdW-DF2, so their agreement shows little, and RPBE has no dispersion, so it binds large fragments too weakly. A star marks what is adsorbed. Each fragment is alone in its cell on a clean face, where a film that grows is crowded and rough. Energies are electronic, with no zero-point energy unless they say so. Against 9 binding energies of H, O and small molecules on Ru, Rh and Ir, derived from measurements, the mean absolute error was 0.33 eV (29% of the mean size) in rev-vdW-DF2, 0.49 (43%) in r²SCAN+rVV10, 0.33 (29%) in optB88-vdW and 0.29 (25%) in RPBE. In rev-vdW-DF2, all of them were too strong. RPBE's error is mostly that of NH₃ and two alkanes, which it binds too weakly or not at all. In rev-vdW-DF2, 7 differences between them of over 0.2 eV (0.61 on average) were 25% off, and 100% had the right sign. So rev-vdW-DF2 missed our pass mark (0.2 eV and 25%, with differences under 50% off and 85% right in sign). Trends between faces are barely tested. No measured case had a halogen, a precursor or a large ligand, or was on Mo or a compound. In all 26 whole reactions that were checked against tabulated enthalpies (of metal halides, carbonyls and RuO₄), all four methods put the way from the gaseous precursor to the film too far uphill, by a mean 1.6 to 1.9 eV a molecule (47% to 57% of the mean size). Their spread doesn't show this error, and how it's shared among the steps is unknown."], "members": [{"member": "η₂-CuAl(001)", "rev-vdW-DF2": -0.87, "r²SCAN+rVV10": -1.04, "optB88-vdW": -0.76}, {"member": "θ-CuAl₂(001)", "note": "Cu* moves distant atoms of the slab by up to 0.63 Å, so its energy may include a change of the face itself.", "rev-vdW-DF2": -0.36, "r²SCAN+rVV10": -0.3, "optB88-vdW": -0.25, "RPBE": -0.51}, {"member": "θ-CuAl₂(101)", "rev-vdW-DF2": -0.59, "r²SCAN+rVV10": -0.84, "optB88-vdW": -0.46, "RPBE": -0.35}]}, {"quantity": "the barrier, as the rise from the reactants to the highest of them, the top and the products, in eV", "methods_and_checks": ["Plane-wave PAW DFT. rev-vdW-DF2 made the structures and vibrations, from starts that learned potentials proposed, and r²SCAN+rVV10, optB88-vdW and RPBE are single points on those structures. optB88-vdW is close kin to rev-vdW-DF2, so their agreement shows little, and RPBE has no dispersion, so it binds large fragments too weakly. A star marks what is adsorbed. Each fragment is alone in its cell on a clean face, where a film that grows is crowded and rough. Energies are electronic, with no zero-point energy unless they say so. Against 15 barriers of small molecules on Ru, Rh, Ir and NiAl, derived from measurements (three are those of functionals that match molecular beams, one of them RPBE), the mean absolute error was 0.41 eV (46% of the mean size) in rev-vdW-DF2, 0.50 (55%) in r²SCAN+rVV10, 0.35 (39%) in optB88-vdW and 0.16 (18%) in RPBE. On average rev-vdW-DF2 put the 7 from the gas 0.56 eV (77%) too low, the 5 splittings on the surface 0.29 eV (31%) too low and the 3 recombinations 0.28 eV (22%) too high. In rev-vdW-DF2, 29 differences between them of over 0.2 eV (0.87 on average) were 58% off, and 86% had the right sign. So rev-vdW-DF2 missed our pass mark (0.2 eV and 25%, with differences under 50% off and 85% right in sign). RPBE met it. Trends between faces are barely tested. No measured case had a halogen, a precursor or a large ligand, or was on Mo or a silicide. In all 26 whole reactions that were checked against tabulated enthalpies (of metal halides, carbonyls and RuO₄), all four methods put the way from the gaseous precursor to the film too far uphill, by a mean 1.6 to 1.9 eV a molecule (47% to 57% of the mean size). Their spread doesn't show this error, and how it's shared among the steps is unknown."], "members": [{"member": "η₂-CuAl(001)", "note": "On the lowest proposed path DFT couldn't converge this step's saddle, so the barrier is only an estimate, which may be too high or too low.", "r²SCAN+rVV10": 0.57, "optB88-vdW": 0.7, "RPBE": 0.41}, {"member": "θ-CuAl₂(001)", "note": "The saddle's mode hardly changes the reacting Al–C or C–Cu distance, so it's mainly another motion, such as a turn, a slide or an approach to the slab. Cu* moves distant atoms of the slab by up to 0.63 Å, so its energy may include a change of the face itself. ", "rev-vdW-DF2": 0.42, "r²SCAN+rVV10": 0.48, "optB88-vdW": 0.49, "RPBE": 0.33}, {"member": "θ-CuAl₂(101)", "note": "On the lowest proposed path DFT couldn't converge this step's saddle, so the barrier is only an estimate, which may be too high or too low. ", "rev-vdW-DF2": 0.56, "r²SCAN+rVV10": 0.54, "optB88-vdW": 0.61, "RPBE": 0.51}]}]}